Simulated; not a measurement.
{"material": "amorphous B₁O₀.₃₃N₀.₇₈ on 4H-SiC", "family": "amorphous insulators on GaN and silicon carbide", "design": {"channel": "4H-SiC", "host": "B", "guest": null, "share": 0.4, "nitrogen": 0.7}, "what": "one periodic stack of amorphous B₁O₀.₃₃N₀.₇₈ and 4H-SiC(0001), with two interfaces", "formula": "B68C120H24N60O24Si120", "method": "Quenched from the melt with the learned potential PET-MAD, and partly relaxed in r²SCAN with the channel's inner planes held. The barriers use this stack's line-up, HSE06 edges for the channel, and dielectric-dependent PBE0 edges for the vibrating glass. The channel is two mirrored halves, whose backs are capped with hydrogen and face each other across a gap.", "check_against_measurements": {"summary": "Barriers for holes were compared with 18 photoemission values from three groups, mostly of simple oxides on GaN. A change of insulator within one group's values was 0.63 eV off, against 1.03 eV for predicting no change, but among the metal oxides alone it was hardly better than predicting no change. Barriers for electrons failed the same check (1.6 eV off, no better than no change), and oxynitrides, the interface's own dipole and the other properties are unchecked.", "properties": {"barrier for holes": {"bar": "missed, with an error in a change of 0.63 eV, where 0.5 was allowed and predicting no change gives 1.03", "least_change_taken_as_resolved": "0.65 eV"}}, "failed": {"barrier for electrons": "an error in a change of 1.63 eV, against a bar of 0.50 and 1.60 for predicting no change"}}, "known_limit": "Against 12 measured cases on GaN and SiC, ten of this method's conduction edges were within about 0.8 eV, as often high as low. MgO's was about 3 eV too low, and that of an oxide of Al and Ti 1.5 eV too high. So a change in the barrier for electrons between insulators was no better than predicting none.", "caveats": ["By our own rule, a cell is partly crystallised if its cations' strongest Bragg peak is over half a perfect crystal's. Glassy ones have 0.15 to 0.4 of it, and some lie between.", "The hybrid's gaps of these glasses can miss those of real films by about 2 eV either way. Silica's is 9.9 eV against a measured 8.9 (Afanas'ev and Stesmans, 2000), and MgO's barriers on GaN are 2.3 eV for holes and 0.1 for electrons, against a measured 1.2 and 2.8 (Supardan and colleagues, 2019)."], "quench_ps": 13.8, "partly_crystallised": false, "strongest_bragg_peak_of_the_cations": 0.149, "barriers_ev": {"electrons": 2.253, "holes": 0.783}, "r2scan_gap_at_one_k_point_ev": 0.606, "largest_force_left_ev_angstrom": 0.051, "structure_from_learned_potential": {"lattice_angstrom": [[9.228, 5.328, 0.0], [-9.228, 5.328, 0.0], [0.0, 0.0, 45.867]], "sites_fractional": [["Si", 0.0085, 0.5019, 0.5973], ["Si", 0.1674, 0.8335, 0.5959], ["Si", 0.9957, 0.0009, 0.5961], ["Si", 0.1772, 0.3246, 0.5993], ["Si", 0.329, 0.658, 0.5964], ["Si", 0.3359, 0.1626, 0.5987], ["Si", 0.5017, 0.5059, 0.5967], ["Si", 0.6706, 0.8345, 0.5962], ["Si", 0.5057, 0.0088, 0.5982], ["Si", 0.6819, 0.3431, 0.601], ["Si", 0.8389, 0.6711, 0.5964], ["Si", 0.83, 0.163, 0.5974], ["C", 0.1694, 0.6675, 0.5831], ["C", 0.3367, 0.9994, 0.5841], ["C", 0.1698, 0.1612, 0.5837], ["C", 0.3332, 0.4946, 0.5825], ["C", 0.5001, 0.8331, 0.5858], ["C", 0.5069, 0.3361, 0.5874], ["C", 0.6703, 0.6677, 0.5834], ["C", 0.8324, 0.0007, 0.5814], ["C", 0.6716, 0.1741, 0.584], ["C", 0.8408, 0.5029, 0.5843], ["C", 0.0028, 0.8371, 0.5828], ["C", 0.0061, 0.3299, 0.5863], ["Si", 0.1668, 0.6666, 0.5421], ["Si", 0.3339, 0.0001, 0.5426], ["Si", 0.1672, 0.1658, 0.5426], ["Si", 0.3325, 0.4983, 0.5421], ["Si", 0.5, 0.8337, 0.5432], ["Si", 0.5018, 0.3337, 0.5437], ["Si", 0.6673, 0.667, 0.5423], ["Si", 0.833, 0.0003, 0.5415], ["Si", 0.6678, 0.1687, 0.5428], ["Si", 0.8341, 0.4996, 0.5428], ["Si", 0.0004, 0.8344, 0.542], ["Si", 0.0014, 0.3323, 0.5435], ["C", 0.1667, 0.5, 0.529], ["C", 0.3333, 0.8333, 0.529], ["C", 0.1667, 1.0, 0.529], ["C", 0.3333, 0.3333, 0.529], ["C", 0.5, 0.6667, 0.529], ["C", 0.5, 0.1667, 0.529], ["C", 0.6667, 0.5, 0.529], ["C", 0.8333, 0.8333, 0.529], ["C", 0.6667, 1.0, 0.529], ["C", 0.8333, 0.3333, 0.529], ["C", 0.0, 0.6667, 0.529], ["C", 0.0, 0.1667, 0.529], ["Si", 0.1667, 0.5, 0.4877], ["Si", 0.3333, 0.8333, 0.4877], ["Si", 0.1667, 1.0, 0.4877], ["Si", 0.3333, 0.3333, 0.4877], ["Si", 0.5, 0.6667, 0.4877], ["Si", 0.5, 0.1667, 0.4877], ["Si", 0.6667, 0.5, 0.4877], ["Si", 0.8333, 0.8333, 0.4877], ["Si", 0.6667, 1.0, 0.4877], ["Si", 0.8333, 0.3333, 0.4877], ["Si", 0.0, 0.6667, 0.4877], ["Si", 0.0, 0.1667, 0.4877], ["C", 0.1667, 0.6667, 0.4739], ["C", 0.3333, 0.0, 0.4739], ["C", 0.1667, 0.1667, 0.4739], ["C", 0.3333, 0.5, 0.4739], ["C", 0.5, 0.8333, 0.4739], ["C", 0.5, 0.3333, 0.4739], ["C", 0.6667, 0.6667, 0.4739], ["C", 0.8333, 0.0, 0.4739], ["C", 0.6667, 0.1667, 0.4739], ["C", 0.8333, 0.5, 0.4739], ["C", 0.0, 0.8333, 0.4739], ["C", 0.0, 0.3333, 0.4739], ["Si", 0.1667, 0.6667, 0.4328], ["Si", 0.3333, 0.0, 0.4328], ["Si", 0.1667, 0.1667, 0.4328], ["Si", 0.3333, 0.5, 0.4328], ["Si", 0.5, 0.8333, 0.4328], ["Si", 0.5, 0.3333, 0.4328], ["Si", 0.6667, 0.6667, 0.4328], ["Si", 0.8333, 0.0, 0.4328], ["Si", 0.6667, 0.1667, 0.4328], ["Si", 0.8333, 0.5, 0.4328], ["Si", 0.0, 0.8333, 0.4328], ["Si", 0.0, 0.3333, 0.4328], ["C", 1.0, 0.5, 0.4192], ["C", 0.1667, 0.8333, 0.4192], ["C", 0.0, 0.0, 0.4192], ["C", 0.1667, 0.3333, 0.4192], ["C", 0.3333, 0.6667, 0.4192], ["C", 0.3333, 0.1667, 0.4192], ["C", 0.5, 0.5, 0.4192], ["C", 0.6667, 0.8333, 0.4192], ["C", 0.5, 1.0, 0.4192], ["C", 0.6667, 0.3333, 0.4192], ["C", 0.8333, 0.6667, 0.4192], ["C", 0.8333, 0.1667, 0.4192], ["Si", 1.0, 0.5, 0.3779], ["Si", 0.1667, 0.8333, 0.3779], ["Si", 0.0, 0.0, 0.3779], ["Si", 0.1667, 0.3333, 0.3779], ["Si", 0.3333, 0.6667, 0.3779], ["Si", 0.3333, 0.1667, 0.3779], ["Si", 0.5, 0.5, 0.3779], ["Si", 0.6667, 0.8333, 0.3779], ["Si", 0.5, 1.0, 0.3779], ["Si", 0.6667, 0.3333, 0.3779], ["Si", 0.8333, 0.6667, 0.3779], ["Si", 0.8333, 0.1667, 0.3779], ["C", 0.1667, 0.6667, 0.3641], ["C", 0.3333, 0.0, 0.3641], ["C", 0.1667, 0.1667, 0.3641], ["C", 0.3333, 0.5, 0.3641], ["C", 0.5, 0.8333, 0.3641], ["C", 0.5, 0.3333, 0.3641], ["C", 0.6667, 0.6667, 0.3641], ["C", 0.8333, 0.0, 0.3641], ["C", 0.6667, 0.1667, 0.3641], ["C", 0.8333, 0.5, 0.3641], ["C", 0.0, 0.8333, 0.3641], ["C", 0.0, 0.3333, 0.3641], ["H", 0.1667, 0.6667, 0.3408], ["H", 0.3333, 0.0, 0.3408], ["H", 0.1667, 0.1667, 0.3408], ["H", 0.3333, 0.5, 0.3408], ["H", 0.5, 0.8333, 0.3408], ["H", 0.5, 0.3333, 0.3408], ["H", 0.6667, 0.6667, 0.3408], ["H", 0.8333, 0.0, 0.3408], ["H", 0.6667, 0.1667, 0.3408], ["H", 0.8333, 0.5, 0.3408], ["H", 0.0, 0.8333, 0.3408], ["H", 0.0, 0.3333, 0.3408], ["Si", 0.9942, 0.4956, 0.0013], ["Si", 0.1635, 0.8339, 0.0005], ["Si", 0.9996, 0.9913, 0.0013], ["Si", 0.1581, 0.3268, 0.0006], ["Si", 0.3307, 0.672, 0.9994], ["Si", 0.3286, 0.1656, 0.0085], ["Si", 0.4938, 0.5095, 0.0008], ["Si", 0.6635, 0.832, 0.0013], ["Si", 0.4947, 0.004, 0.9997], ["Si", 0.6601, 0.3238, 0.9996], ["Si", 0.8143, 0.6492, 0.9959], ["Si", 0.8267, 0.1582, 0.9989], ["C", 0.1628, 0.6666, 0.013], ["C", 0.3289, 0.9986, 0.0156], ["C", 0.1616, 0.1632, 0.0155], ["C", 0.3238, 0.4992, 0.0133], ["C", 0.4972, 0.837, 0.014], ["C", 0.4966, 0.3362, 0.0123], ["C", 0.6653, 0.666, 0.0144], ["C", 0.8342, 0.9968, 0.0139], ["C", 0.6627, 0.163, 0.0139], ["C", 0.8244, 0.4932, 0.0126], ["C", 0.9896, 0.8198, 0.012], ["C", 0.9928, 0.3282, 0.0135], ["Si", 0.1664, 0.6666, 0.0547], ["Si", 0.3328, 0.999, 0.0564], ["Si", 0.1653, 0.1662, 0.0565], ["Si", 0.3316, 0.5006, 0.0547], ["Si", 0.4998, 0.8345, 0.0549], ["Si", 0.5005, 0.3349, 0.0554], ["Si", 0.6678, 0.6675, 0.0551], ["Si", 0.8333, 0.9994, 0.0549], ["Si", 0.6666, 0.1657, 0.0549], ["Si", 0.8316, 0.4992, 0.0544], ["Si", 0.9964, 0.8291, 0.0543], ["Si", 0.9984, 0.3322, 0.0548], ["C", 0.1667, 0.5, 0.0685], ["C", 0.3333, 0.8333, 0.0685], ["C", 0.1667, 1.0, 0.0685], ["C", 0.3333, 0.3333, 0.0685], ["C", 0.5, 0.6667, 0.0685], ["C", 0.5, 0.1667, 0.0685], ["C", 0.6667, 0.5, 0.0685], ["C", 0.8333, 0.8333, 0.0685], ["C", 0.6667, 1.0, 0.0685], ["C", 0.8333, 0.3333, 0.0685], ["C", 0.0, 0.6667, 0.0685], ["C", 0.0, 0.1667, 0.0685], ["Si", 0.1667, 0.5, 0.1098], ["Si", 0.3333, 0.8333, 0.1098], ["Si", 0.1667, 1.0, 0.1098], ["Si", 0.3333, 0.3333, 0.1098], ["Si", 0.5, 0.6667, 0.1098], ["Si", 0.5, 0.1667, 0.1098], ["Si", 0.6667, 0.5, 0.1098], ["Si", 0.8333, 0.8333, 0.1098], ["Si", 0.6667, 1.0, 0.1098], ["Si", 0.8333, 0.3333, 0.1098], ["Si", 0.0, 0.6667, 0.1098], ["Si", 0.0, 0.1667, 0.1098], ["C", 0.1667, 0.6667, 0.1235], ["C", 0.3333, 0.0, 0.1235], ["C", 0.1667, 0.1667, 0.1235], ["C", 0.3333, 0.5, 0.1235], ["C", 0.5, 0.8333, 0.1235], ["C", 0.5, 0.3333, 0.1235], ["C", 0.6667, 0.6667, 0.1235], ["C", 0.8333, 0.0, 0.1235], ["C", 0.6667, 0.1667, 0.1235], ["C", 0.8333, 0.5, 0.1235], ["C", 0.0, 0.8333, 0.1235], ["C", 0.0, 0.3333, 0.1235], ["Si", 0.1667, 0.6667, 0.1647], ["Si", 0.3333, 0.0, 0.1647], ["Si", 0.1667, 0.1667, 0.1647], ["Si", 0.3333, 0.5, 0.1647], ["Si", 0.5, 0.8333, 0.1647], ["Si", 0.5, 0.3333, 0.1647], ["Si", 0.6667, 0.6667, 0.1647], ["Si", 0.8333, 0.0, 0.1647], ["Si", 0.6667, 0.1667, 0.1647], ["Si", 0.8333, 0.5, 0.1647], ["Si", 0.0, 0.8333, 0.1647], ["Si", 0.0, 0.3333, 0.1647], ["C", 1.0, 0.5, 0.1783], ["C", 0.1667, 0.8333, 0.1783], ["C", 0.0, 0.0, 0.1783], ["C", 0.1667, 0.3333, 0.1783], ["C", 0.3333, 0.6667, 0.1783], ["C", 0.3333, 0.1667, 0.1783], ["C", 0.5, 0.5, 0.1783], ["C", 0.6667, 0.8333, 0.1783], ["C", 0.5, 1.0, 0.1783], ["C", 0.6667, 0.3333, 0.1783], ["C", 0.8333, 0.6667, 0.1783], ["C", 0.8333, 0.1667, 0.1783], ["Si", 1.0, 0.5, 0.2196], ["Si", 0.1667, 0.8333, 0.2196], ["Si", 0.0, 0.0, 0.2196], ["Si", 0.1667, 0.3333, 0.2196], ["Si", 0.3333, 0.6667, 0.2196], ["Si", 0.3333, 0.1667, 0.2196], ["Si", 0.5, 0.5, 0.2196], ["Si", 0.6667, 0.8333, 0.2196], ["Si", 0.5, 1.0, 0.2196], ["Si", 0.6667, 0.3333, 0.2196], ["Si", 0.8333, 0.6667, 0.2196], ["Si", 0.8333, 0.1667, 0.2196], ["C", 0.1667, 0.6667, 0.2333], ["C", 0.3333, 0.0, 0.2333], ["C", 0.1667, 0.1667, 0.2333], ["C", 0.3333, 0.5, 0.2333], ["C", 0.5, 0.8333, 0.2333], ["C", 0.5, 0.3333, 0.2333], ["C", 0.6667, 0.6667, 0.2333], ["C", 0.8333, 0.0, 0.2333], ["C", 0.6667, 0.1667, 0.2333], ["C", 0.8333, 0.5, 0.2333], ["C", 0.0, 0.8333, 0.2333], ["C", 0.0, 0.3333, 0.2333], ["H", 0.1667, 0.6667, 0.2567], ["H", 0.3333, 0.0, 0.2567], ["H", 0.1667, 0.1667, 0.2567], ["H", 0.3333, 0.5, 0.2567], ["H", 0.5, 0.8333, 0.2567], ["H", 0.5, 0.3333, 0.2567], ["H", 0.6667, 0.6667, 0.2567], ["H", 0.8333, 0.0, 0.2567], ["H", 0.6667, 0.1667, 0.2567], ["H", 0.8333, 0.5, 0.2567], ["H", 0.0, 0.8333, 0.2567], ["H", 0.0, 0.3333, 0.2567], ["N", 0.6182, 0.7173, 0.7182], ["N", 0.6635, 0.466, 0.8449], ["B", 0.9989, 0.488, 0.9375], ["O", 0.7511, 0.3567, 0.7862], ["N", 0.3354, 0.8412, 0.9212], ["N", 0.0241, 0.5048, 0.6354], ["N", 0.2857, 0.3613, 0.7754], ["B", 0.7909, 0.1047, 0.8209], ["B", 0.7888, 0.5321, 0.8561], ["N", 0.3369, 0.9873, 0.7963], ["N", 0.1937, 0.602, 0.8313], ["N", 0.1742, 0.1976, 0.7328], ["B", 0.3684, 0.7323, 0.9322], ["O", 0.1502, 0.8237, 0.6321], ["N", 0.1873, 0.8675, 0.9633], ["B", 0.3757, 0.525, 0.7764], ["B", 0.1656, 0.483, 0.899], ["B", 0.6586, 0.9669, 0.7705], ["N", 0.2635, 0.1445, 0.8037], ["N", 0.0806, 0.4245, 0.9251], ["B", 0.7314, 0.8171, 0.7386], ["N", 0.5905, 0.36, 0.6902], ["N", 0.9794, 0.7543, 0.6752], ["N", 0.74, 0.0007, 0.797], ["O", 0.1265, 0.3535, 0.8314], ["N", 0.1201, 0.5683, 0.8827], ["B", 0.9795, 0.9271, 0.7633], ["B", 0.0857, 0.4532, 0.8261], ["B", 0.0519, 0.214, 0.8429], ["B", 0.0936, 0.3067, 0.9365], ["N", 0.5091, 0.5594, 0.9657], ["B", 0.8346, 0.7066, 0.6624], ["N", 0.5295, 0.9793, 0.7676], ["N", 0.451, 0.6241, 0.6763], ["N", 0.4071, 0.8109, 0.8116], ["N", 0.8717, 0.6938, 0.6327], ["B", 0.9918, 0.5745, 0.8898], ["O", 0.9617, 0.4324, 0.8137], ["N", 0.457, 0.3527, 0.7385], ["B", 0.8205, 0.9961, 0.6354], ["B", 0.8521, 0.6236, 0.9293], ["B", 0.1722, 0.1156, 0.7055], ["B", 0.3263, 0.5968, 0.6936], ["O", 0.4848, 0.9412, 0.7152], ["N", 0.3328, 0.8024, 0.8656], ["B", 0.5377, 0.3587, 0.8313], ["B", 0.948, 0.8602, 0.9062], ["N", 0.6482, 0.8354, 0.963], ["B", 0.522, 0.0704, 0.6971], ["N", 0.1402, 0.9705, 0.7099], ["O", 0.9587, 0.0127, 0.6316], ["B", 0.2532, 0.309, 0.8832], ["N", 0.1141, 0.9276, 0.7656], ["O", 0.205, 0.1895, 0.6798], ["N", 0.4768, 0.2091, 0.9229], ["B", 0.8929, 0.0487, 0.7973], ["B", 0.0993, 0.9183, 0.9491], ["N", 0.9264, 0.1078, 0.827], ["B", 0.5024, 0.6909, 0.9538], ["B", 0.7935, 0.4752, 0.7689], ["O", 0.9307, 0.9575, 0.8902], ["B", 0.329, 0.9101, 0.949], ["B", 0.803, 0.2415, 0.6947], ["B", 0.889, 0.4152, 0.6509], ["O", 0.3489, 0.5997, 0.7236], ["O", 0.5363, 0.0097, 0.8457], ["N", 0.0386, 0.9972, 0.9644], ["B", 0.4235, 0.8731, 0.8407], ["B", 0.2446, 0.2067, 0.6506], ["N", 0.2894, 0.4534, 0.8931], ["N", 0.0237, 0.488, 0.7267], ["N", 0.9807, 0.0588, 0.7722], ["N", 0.5289, 0.1615, 0.7253], ["N", 0.1813, 0.5485, 0.6807], ["B", 0.9631, 0.3417, 0.7372], ["N", 0.504, 0.2084, 0.8295], ["B", 0.5972, 0.6775, 0.6881], ["B", 0.2254, 0.0126, 0.7856], ["B", 0.2169, 0.6605, 0.8595], ["N", 0.4642, 0.0291, 0.9623], ["B", 0.4855, 0.6449, 0.734], ["B", 0.529, 0.1751, 0.949], ["B", 0.3078, 0.2984, 0.7456], ["B", 0.0583, 0.1794, 0.7539], ["B", 0.8206, 0.335, 0.8089], ["O", 0.848, 0.2278, 0.7231], ["O", 0.2067, 0.2963, 0.6344], ["N", 0.7931, 0.1174, 0.6349], ["B", 0.5961, 0.146, 0.8346], ["O", 0.7105, 0.6877, 0.6728], ["B", 0.4106, 0.0804, 0.6506], ["N", 0.8027, 0.1217, 0.9623], ["N", 0.3033, 0.6111, 0.633], ["B", 0.1346, 0.8906, 0.7361], ["O", 0.4035, 0.056, 0.6792], ["O", 0.0812, 0.9039, 0.9196], ["B", 0.1705, 0.4096, 0.7744], ["N", 0.9072, 0.3749, 0.68], ["O", 0.7007, 0.858, 0.6321], ["N", 0.8518, 0.803, 0.751], ["O", 0.8433, 0.7198, 0.9097], ["O", 0.439, 0.3908, 0.8175], ["N", 0.9379, 0.5577, 0.9194], ["N", 0.6694, 0.1307, 0.6811], ["N", 0.0601, 0.1704, 0.9219], ["B", 0.8353, 0.6612, 0.7552], ["B", 0.378, 0.1152, 0.8133], ["N", 0.1039, 0.755, 0.7238], ["B", 0.2899, 0.6647, 0.8077], ["N", 0.3274, 0.1455, 0.6369], ["O", 0.7101, 0.926, 0.7473], ["B", 0.6119, 0.5512, 0.9467], ["B", 0.0748, 0.8219, 0.6987], ["B", 0.1688, 0.5558, 0.6491], ["N", 0.3618, 0.7015, 0.9631], ["B", 0.338, 0.8869, 0.8916], ["B", 0.0262, 0.6142, 0.7379], ["B", 0.4289, 0.5422, 0.9092], ["N", 0.3533, 0.2606, 0.8906], ["O", 0.4973, 0.5412, 0.6315], ["N", 0.519, 0.0537, 0.635], ["B", 0.0267, 0.1048, 0.8936], ["N", 0.736, 0.373, 0.6405], ["B", 0.0176, 0.761, 0.6448], ["N", 0.7646, 0.6023, 0.9563], ["B", 0.5084, 0.0293, 0.7384], ["O", 0.9839, 0.491, 0.9663], ["N", 0.2659, 0.5596, 0.7842], ["N", 0.934, 0.6038, 0.7621], ["N", 0.1322, 0.277, 0.9648], ["N", 0.7461, 0.2104, 0.8278], ["B", 0.043, 0.4751, 0.6954], ["B", 0.4191, 0.5913, 0.6461], ["N", 0.0423, 0.3112, 0.7596], ["O", 0.3328, 0.0113, 0.8853], ["N", 0.1075, 0.2017, 0.8702], ["B", 0.6585, 0.0987, 0.6503], ["B", 0.324, 0.2941, 0.8005], ["B", 0.5273, 0.2892, 0.7177], ["B", 0.4255, 0.9224, 0.7899], ["B", 0.722, 0.9812, 0.9579], ["B", 0.3751, 0.1394, 0.8984], ["N", 0.7015, 0.5258, 0.7574], ["O", 0.9198, 0.5981, 0.8666], ["N", 0.5324, 0.4878, 0.9181], ["N", 0.5085, 0.5936, 0.7623], ["B", 0.5559, 0.4871, 0.7526], ["N", 0.4596, 0.6774, 0.9214], ["B", 0.6537, 0.363, 0.666], ["B", 0.4706, 0.3386, 0.9119], ["B", 0.0724, 0.1326, 0.9512], ["O", 0.634, 0.2941, 0.9643]]}, "structure_after_r2scan": {"lattice_angstrom": [[9.228, 5.328, 0.0], [-9.228, 5.328, 0.0], [0.0, 0.0, 45.867]], "sites_fractional": [["Si", 0.0085, 0.5042, 0.5973], ["Si", 0.1671, 0.8354, 0.596], ["Si", 0.9955, 0.0025, 0.5961], ["Si", 0.177, 0.3271, 0.5989], ["Si", 0.3293, 0.6601, 0.5963], ["Si", 0.3355, 0.1652, 0.5986], ["Si", 0.5013, 0.5082, 0.5968], ["Si", 0.6702, 0.8354, 0.5962], ["Si", 0.5058, 0.0107, 0.5985], ["Si", 0.6812, 0.3446, 0.601], ["Si", 0.839, 0.6726, 0.5967], ["Si", 0.8299, 0.165, 0.5974], ["C", 0.1695, 0.6698, 0.5829], ["C", 0.3364, 0.0012, 0.5841], ["C", 0.1689, 0.1628, 0.5835], ["C", 0.3333, 0.4966, 0.5822], ["C", 0.5002, 0.8349, 0.5856], ["C", 0.5064, 0.3383, 0.5872], ["C", 0.6703, 0.6689, 0.5833], ["C", 0.8323, 0.0021, 0.5813], ["C", 0.6714, 0.1754, 0.5838], ["C", 0.8404, 0.5045, 0.5841], ["C", 0.0028, 0.8388, 0.5827], ["C", 0.006, 0.332, 0.5861], ["Si", 0.167, 0.667, 0.5422], ["Si", 0.3338, 0.0002, 0.5428], ["Si", 0.1669, 0.1657, 0.5426], ["Si", 0.3327, 0.4985, 0.5421], ["Si", 0.5, 0.834, 0.5433], ["Si", 0.5018, 0.3342, 0.5439], ["Si", 0.6675, 0.6671, 0.5424], ["Si", 0.8331, 0.0005, 0.5416], ["Si", 0.6679, 0.1689, 0.5429], ["Si", 0.8342, 0.5, 0.5429], ["Si", 0.0005, 0.8347, 0.5422], ["Si", 0.0013, 0.3324, 0.5435], ["C", 0.1667, 0.5, 0.529], ["C", 0.3333, 0.8333, 0.529], ["C", 0.1667, 1.0, 0.529], ["C", 0.3333, 0.3333, 0.529], ["C", 0.5, 0.6667, 0.529], ["C", 0.5, 0.1667, 0.529], ["C", 0.6667, 0.5, 0.529], ["C", 0.8333, 0.8333, 0.529], ["C", 0.6667, 1.0, 0.529], ["C", 0.8333, 0.3333, 0.529], ["C", 0.0, 0.6667, 0.529], ["C", 0.0, 0.1667, 0.529], ["Si", 0.1667, 0.5, 0.4877], ["Si", 0.3333, 0.8333, 0.4877], ["Si", 0.1667, 1.0, 0.4877], ["Si", 0.3333, 0.3333, 0.4877], ["Si", 0.5, 0.6667, 0.4877], ["Si", 0.5, 0.1667, 0.4877], ["Si", 0.6667, 0.5, 0.4877], ["Si", 0.8333, 0.8333, 0.4877], ["Si", 0.6667, 1.0, 0.4877], ["Si", 0.8333, 0.3333, 0.4877], ["Si", 0.0, 0.6667, 0.4877], ["Si", 0.0, 0.1667, 0.4877], ["C", 0.1667, 0.6667, 0.4739], ["C", 0.3333, 0.0, 0.4739], ["C", 0.1667, 0.1667, 0.4739], ["C", 0.3333, 0.5, 0.4739], ["C", 0.5, 0.8333, 0.4739], ["C", 0.5, 0.3333, 0.4739], ["C", 0.6667, 0.6667, 0.4739], ["C", 0.8333, 0.0, 0.4739], ["C", 0.6667, 0.1667, 0.4739], ["C", 0.8333, 0.5, 0.4739], ["C", 0.0, 0.8333, 0.4739], ["C", 0.0, 0.3333, 0.4739], ["Si", 0.1667, 0.6667, 0.4328], ["Si", 0.3333, 0.0, 0.4328], ["Si", 0.1667, 0.1667, 0.4328], ["Si", 0.3333, 0.5, 0.4328], ["Si", 0.5, 0.8333, 0.4328], ["Si", 0.5, 0.3333, 0.4328], ["Si", 0.6667, 0.6667, 0.4328], ["Si", 0.8333, 0.0, 0.4328], ["Si", 0.6667, 0.1667, 0.4328], ["Si", 0.8333, 0.5, 0.4328], ["Si", 0.0, 0.8333, 0.4328], ["Si", 0.0, 0.3333, 0.4328], ["C", 1.0, 0.5, 0.4192], ["C", 0.1667, 0.8333, 0.4192], ["C", 0.0, 0.0, 0.4192], ["C", 0.1667, 0.3333, 0.4192], ["C", 0.3333, 0.6667, 0.4192], ["C", 0.3333, 0.1667, 0.4192], ["C", 0.5, 0.5, 0.4192], ["C", 0.6667, 0.8333, 0.4192], ["C", 0.5, 1.0, 0.4192], ["C", 0.6667, 0.3333, 0.4192], ["C", 0.8333, 0.6667, 0.4192], ["C", 0.8333, 0.1667, 0.4192], ["Si", 1.0, 0.5, 0.3779], ["Si", 0.1667, 0.8333, 0.3779], ["Si", 0.0, 0.0, 0.3779], ["Si", 0.1667, 0.3333, 0.3779], ["Si", 0.3333, 0.6667, 0.3779], ["Si", 0.3333, 0.1667, 0.3779], ["Si", 0.5, 0.5, 0.3779], ["Si", 0.6667, 0.8333, 0.3779], ["Si", 0.5, 1.0, 0.3779], ["Si", 0.6667, 0.3333, 0.3779], ["Si", 0.8333, 0.6667, 0.3779], ["Si", 0.8333, 0.1667, 0.3779], ["C", 0.1667, 0.6667, 0.3641], ["C", 0.3333, 0.0, 0.3641], ["C", 0.1667, 0.1667, 0.3641], ["C", 0.3333, 0.5, 0.3641], ["C", 0.5, 0.8333, 0.3641], ["C", 0.5, 0.3333, 0.3641], ["C", 0.6667, 0.6667, 0.3641], ["C", 0.8333, 0.0, 0.3641], ["C", 0.6667, 0.1667, 0.3641], ["C", 0.8333, 0.5, 0.3641], ["C", 0.0, 0.8333, 0.3641], ["C", 0.0, 0.3333, 0.3641], ["H", 0.1667, 0.6667, 0.3408], ["H", 0.3333, 0.0, 0.3408], ["H", 0.1667, 0.1667, 0.3408], ["H", 0.3333, 0.5, 0.3408], ["H", 0.5, 0.8333, 0.3408], ["H", 0.5, 0.3333, 0.3408], ["H", 0.6667, 0.6667, 0.3408], ["H", 0.8333, 0.0, 0.3408], ["H", 0.6667, 0.1667, 0.3408], ["H", 0.8333, 0.5, 0.3408], ["H", 0.0, 0.8333, 0.3408], ["H", 0.0, 0.3333, 0.3408], ["Si", 0.9947, 0.495, 0.0005], ["Si", 0.1648, 0.8346, 0.0002], ["Si", 0.0006, 0.9923, 0.0008], ["Si", 0.1589, 0.3268, 1.0], ["Si", 0.3318, 0.6718, 0.9989], ["Si", 0.3298, 0.1657, 0.008], ["Si", 0.4951, 0.5093, 0.0003], ["Si", 0.6642, 0.8321, 0.0009], ["Si", 0.4955, 0.0044, 0.9992], ["Si", 0.6615, 0.3244, 0.9993], ["Si", 0.8161, 0.6501, 0.9954], ["Si", 0.827, 0.1585, 0.9985], ["C", 0.1629, 0.6661, 0.0127], ["C", 0.3296, 0.9985, 0.0156], ["C", 0.1629, 0.1637, 0.0153], ["C", 0.3248, 0.4988, 0.0131], ["C", 0.498, 0.8366, 0.0139], ["C", 0.4978, 0.3363, 0.0123], ["C", 0.6663, 0.6662, 0.0143], ["C", 0.8349, 0.9971, 0.0138], ["C", 0.6635, 0.1635, 0.0139], ["C", 0.8262, 0.4939, 0.0124], ["C", 0.9908, 0.8208, 0.0119], ["C", 0.9938, 0.3284, 0.0134], ["Si", 0.1662, 0.6664, 0.0544], ["Si", 0.3327, 0.999, 0.0563], ["Si", 0.1656, 0.1662, 0.0562], ["Si", 0.3315, 0.5004, 0.0544], ["Si", 0.5, 0.8345, 0.0547], ["Si", 0.5002, 0.3346, 0.0552], ["Si", 0.6681, 0.6675, 0.0548], ["Si", 0.8334, 0.9992, 0.0547], ["Si", 0.6667, 0.1657, 0.0547], ["Si", 0.8319, 0.4992, 0.0541], ["Si", 0.9964, 0.8291, 0.0541], ["Si", 0.9984, 0.3322, 0.0545], ["C", 0.1667, 0.5, 0.0685], ["C", 0.3333, 0.8333, 0.0685], ["C", 0.1667, 1.0, 0.0685], ["C", 0.3333, 0.3333, 0.0685], ["C", 0.5, 0.6667, 0.0685], ["C", 0.5, 0.1667, 0.0685], ["C", 0.6667, 0.5, 0.0685], ["C", 0.8333, 0.8333, 0.0685], ["C", 0.6667, 1.0, 0.0685], ["C", 0.8333, 0.3333, 0.0685], ["C", 0.0, 0.6667, 0.0685], ["C", 0.0, 0.1667, 0.0685], ["Si", 0.1667, 0.5, 0.1098], ["Si", 0.3333, 0.8333, 0.1098], ["Si", 0.1667, 1.0, 0.1098], ["Si", 0.3333, 0.3333, 0.1098], ["Si", 0.5, 0.6667, 0.1098], ["Si", 0.5, 0.1667, 0.1098], ["Si", 0.6667, 0.5, 0.1098], ["Si", 0.8333, 0.8333, 0.1098], ["Si", 0.6667, 1.0, 0.1098], ["Si", 0.8333, 0.3333, 0.1098], ["Si", 0.0, 0.6667, 0.1098], ["Si", 0.0, 0.1667, 0.1098], ["C", 0.1667, 0.6667, 0.1235], ["C", 0.3333, 0.0, 0.1235], ["C", 0.1667, 0.1667, 0.1235], ["C", 0.3333, 0.5, 0.1235], ["C", 0.5, 0.8333, 0.1235], ["C", 0.5, 0.3333, 0.1235], ["C", 0.6667, 0.6667, 0.1235], ["C", 0.8333, 0.0, 0.1235], ["C", 0.6667, 0.1667, 0.1235], ["C", 0.8333, 0.5, 0.1235], ["C", 0.0, 0.8333, 0.1235], ["C", 0.0, 0.3333, 0.1235], ["Si", 0.1667, 0.6667, 0.1647], ["Si", 0.3333, 0.0, 0.1647], ["Si", 0.1667, 0.1667, 0.1647], ["Si", 0.3333, 0.5, 0.1647], ["Si", 0.5, 0.8333, 0.1647], ["Si", 0.5, 0.3333, 0.1647], ["Si", 0.6667, 0.6667, 0.1647], ["Si", 0.8333, 0.0, 0.1647], ["Si", 0.6667, 0.1667, 0.1647], ["Si", 0.8333, 0.5, 0.1647], ["Si", 0.0, 0.8333, 0.1647], ["Si", 0.0, 0.3333, 0.1647], ["C", 1.0, 0.5, 0.1783], ["C", 0.1667, 0.8333, 0.1783], ["C", 0.0, 0.0, 0.1783], ["C", 0.1667, 0.3333, 0.1783], ["C", 0.3333, 0.6667, 0.1783], ["C", 0.3333, 0.1667, 0.1783], ["C", 0.5, 0.5, 0.1783], ["C", 0.6667, 0.8333, 0.1783], ["C", 0.5, 1.0, 0.1783], ["C", 0.6667, 0.3333, 0.1783], ["C", 0.8333, 0.6667, 0.1783], ["C", 0.8333, 0.1667, 0.1783], ["Si", 1.0, 0.5, 0.2196], ["Si", 0.1667, 0.8333, 0.2196], ["Si", 0.0, 0.0, 0.2196], ["Si", 0.1667, 0.3333, 0.2196], ["Si", 0.3333, 0.6667, 0.2196], ["Si", 0.3333, 0.1667, 0.2196], ["Si", 0.5, 0.5, 0.2196], ["Si", 0.6667, 0.8333, 0.2196], ["Si", 0.5, 1.0, 0.2196], ["Si", 0.6667, 0.3333, 0.2196], ["Si", 0.8333, 0.6667, 0.2196], ["Si", 0.8333, 0.1667, 0.2196], ["C", 0.1667, 0.6667, 0.2333], ["C", 0.3333, 0.0, 0.2333], ["C", 0.1667, 0.1667, 0.2333], ["C", 0.3333, 0.5, 0.2333], ["C", 0.5, 0.8333, 0.2333], ["C", 0.5, 0.3333, 0.2333], ["C", 0.6667, 0.6667, 0.2333], ["C", 0.8333, 0.0, 0.2333], ["C", 0.6667, 0.1667, 0.2333], ["C", 0.8333, 0.5, 0.2333], ["C", 0.0, 0.8333, 0.2333], ["C", 0.0, 0.3333, 0.2333], ["H", 0.1667, 0.6667, 0.2567], ["H", 0.3333, 0.0, 0.2567], ["H", 0.1667, 0.1667, 0.2567], ["H", 0.3333, 0.5, 0.2567], ["H", 0.5, 0.8333, 0.2567], ["H", 0.5, 0.3333, 0.2567], ["H", 0.6667, 0.6667, 0.2567], ["H", 0.8333, 0.0, 0.2567], ["H", 0.6667, 0.1667, 0.2567], ["H", 0.8333, 0.5, 0.2567], ["H", 0.0, 0.8333, 0.2567], ["H", 0.0, 0.3333, 0.2567], ["N", 0.6218, 0.734, 0.7174], ["N", 0.6769, 0.4823, 0.8428], ["B", 0.0006, 0.4866, 0.9367], ["O", 0.7629, 0.3721, 0.7847], ["N", 0.3387, 0.8426, 0.9211], ["N", 0.0247, 0.511, 0.635], ["N", 0.2929, 0.3788, 0.7743], ["B", 0.7946, 0.1125, 0.8204], ["B", 0.8001, 0.5443, 0.855], ["N", 0.343, 0.0046, 0.7948], ["N", 0.2015, 0.6116, 0.8313], ["N", 0.1803, 0.2129, 0.7323], ["B", 0.3719, 0.7341, 0.9318], ["O", 0.1503, 0.8275, 0.6321], ["N", 0.1894, 0.8683, 0.9629], ["B", 0.3803, 0.5421, 0.7756], ["B", 0.171, 0.4863, 0.8987], ["B", 0.6653, 0.979, 0.77], ["N", 0.2716, 0.1635, 0.8024], ["N", 0.0814, 0.4231, 0.9242], ["B", 0.7369, 0.8333, 0.7376], ["N", 0.5968, 0.375, 0.6899], ["N", 0.9802, 0.7619, 0.6754], ["N", 0.7444, 0.0066, 0.7967], ["O", 0.1346, 0.3623, 0.831], ["N", 0.1295, 0.5751, 0.8827], ["B", 0.9862, 0.9432, 0.7622], ["B", 0.0941, 0.4629, 0.8259], ["B", 0.0589, 0.2228, 0.8423], ["B", 0.0962, 0.3068, 0.9356], ["N", 0.5112, 0.5581, 0.9651], ["B", 0.8352, 0.7126, 0.6626], ["N", 0.5389, 0.9958, 0.7676], ["N", 0.4512, 0.6322, 0.6761], ["N", 0.4079, 0.8257, 0.811], ["N", 0.8721, 0.6975, 0.6328], ["B", 0.9996, 0.5799, 0.8892], ["O", 0.9698, 0.4413, 0.8135], ["N", 0.4641, 0.3714, 0.7379], ["B", 0.8196, 0.9985, 0.6354], ["B", 0.8568, 0.6253, 0.9287], ["B", 0.1774, 0.1288, 0.7054], ["B", 0.3284, 0.6117, 0.6936], ["O", 0.4862, 0.9551, 0.7155], ["N", 0.3433, 0.8095, 0.8656], ["B", 0.5484, 0.3758, 0.8294], ["B", 0.9534, 0.8623, 0.9054], ["N", 0.6504, 0.835, 0.9626], ["B", 0.5271, 0.0842, 0.6974], ["N", 0.1444, 0.9829, 0.7091], ["O", 0.9582, 0.0162, 0.6312], ["B", 0.2592, 0.3128, 0.8827], ["N", 0.1212, 0.945, 0.7642], ["O", 0.2097, 0.2015, 0.6794], ["N", 0.4823, 0.2123, 0.9225], ["B", 0.8982, 0.0594, 0.797], ["B", 0.1006, 0.9178, 0.9487], ["N", 0.931, 0.1171, 0.8268], ["B", 0.5029, 0.6889, 0.9534], ["B", 0.8008, 0.4927, 0.7684], ["O", 0.9386, 0.9591, 0.8888], ["B", 0.3304, 0.911, 0.9485], ["B", 0.8072, 0.2509, 0.6946], ["B", 0.8901, 0.4231, 0.6508], ["O", 0.3529, 0.6218, 0.7233], ["O", 0.5379, 0.0243, 0.8449], ["N", 0.0399, 0.9972, 0.9639], ["B", 0.4284, 0.8858, 0.8403], ["B", 0.2472, 0.2139, 0.6504], ["N", 0.2944, 0.4559, 0.8931], ["N", 0.0264, 0.4999, 0.7264], ["N", 0.9875, 0.0731, 0.7721], ["N", 0.5377, 0.1792, 0.7256], ["N", 0.1826, 0.5609, 0.6805], ["B", 0.9666, 0.3537, 0.7372], ["N", 0.5128, 0.2255, 0.8276], ["B", 0.5986, 0.687, 0.6879], ["B", 0.2317, 0.0304, 0.7844], ["B", 0.2272, 0.6676, 0.8595], ["N", 0.4651, 0.0308, 0.962], ["B", 0.4899, 0.6652, 0.7336], ["B", 0.5322, 0.1772, 0.9488], ["B", 0.3144, 0.3158, 0.7449], ["B", 0.0651, 0.1944, 0.7539], ["B", 0.8287, 0.3473, 0.8078], ["O", 0.8559, 0.2382, 0.7225], ["O", 0.2088, 0.3019, 0.6337], ["N", 0.7909, 0.1182, 0.6346], ["B", 0.6014, 0.1594, 0.8328], ["O", 0.7108, 0.6947, 0.6725], ["B", 0.413, 0.0883, 0.6507], ["N", 0.8032, 0.1207, 0.962], ["N", 0.3032, 0.6151, 0.6327], ["B", 0.1424, 0.9041, 0.7354], ["O", 0.4092, 0.0704, 0.6794], ["O", 0.0852, 0.9055, 0.9193], ["B", 0.1758, 0.4242, 0.7738], ["N", 0.9088, 0.3853, 0.6798], ["O", 0.7008, 0.8603, 0.6317], ["N", 0.8588, 0.8198, 0.7492], ["O", 0.8484, 0.7224, 0.9094], ["O", 0.4507, 0.41, 0.8158], ["N", 0.9418, 0.5586, 0.9187], ["N", 0.6734, 0.1399, 0.681], ["N", 0.0633, 0.1705, 0.9212], ["B", 0.8417, 0.6788, 0.7546], ["B", 0.3853, 0.1334, 0.8117], ["N", 0.1147, 0.7694, 0.723], ["B", 0.2946, 0.6782, 0.8072], ["N", 0.328, 0.1508, 0.6366], ["O", 0.7187, 0.9447, 0.7461], ["B", 0.6157, 0.5524, 0.946], ["B", 0.0791, 0.8339, 0.6984], ["B", 0.1697, 0.5637, 0.649], ["N", 0.3637, 0.7007, 0.9628], ["B", 0.3433, 0.8899, 0.8916], ["B", 0.0351, 0.6294, 0.7376], ["B", 0.4337, 0.5448, 0.9088], ["N", 0.3595, 0.264, 0.8902], ["O", 0.4968, 0.5465, 0.6312], ["N", 0.5198, 0.0592, 0.635], ["B", 0.033, 0.1065, 0.8925], ["N", 0.7365, 0.3787, 0.6399], ["B", 0.0178, 0.7653, 0.6451], ["N", 0.7684, 0.6043, 0.9559], ["B", 0.5159, 0.0463, 0.7386], ["O", 0.9834, 0.4867, 0.9657], ["N", 0.2693, 0.5746, 0.7834], ["N", 0.9397, 0.6211, 0.7609], ["N", 0.1332, 0.276, 0.9642], ["N", 0.75, 0.2194, 0.8257], ["B", 0.0442, 0.4874, 0.6951], ["B", 0.4188, 0.5964, 0.6461], ["N", 0.0477, 0.3249, 0.7593], ["O", 0.3347, 0.013, 0.8856], ["N", 0.1138, 0.2066, 0.8696], ["B", 0.6598, 0.105, 0.6505], ["B", 0.3324, 0.3134, 0.7993], ["B", 0.5351, 0.3064, 0.7177], ["B", 0.4322, 0.9397, 0.7895], ["B", 0.7228, 0.9807, 0.9574], ["B", 0.3794, 0.1421, 0.8982], ["N", 0.7066, 0.5435, 0.7579], ["O", 0.9312, 0.6072, 0.866], ["N", 0.539, 0.4917, 0.9173], ["N", 0.5123, 0.6121, 0.7614], ["B", 0.5619, 0.5061, 0.7525], ["N", 0.4637, 0.6797, 0.921], ["B", 0.656, 0.3715, 0.6656], ["B", 0.4766, 0.342, 0.9114], ["B", 0.0728, 0.1311, 0.9505], ["O", 0.6374, 0.2961, 0.9642]]}, "definitions": "The barrier for holes is the channel's valence edge less the insulator's, and that for electrons is the insulator's conduction edge less the channel's. By our own rule, the glass's valence edge passes over one filled level for every 20 anions, which in oxides usually puts it 0.2 to 0.7 eV under the highest, and with nitrogen can put it further. Its conduction edge passes over up to as many empty levels that are spread over fewer than ten atoms.", "run_times": ["r²SCAN and HSE06 on the channel's crystal (8 atoms): 8 s on 16 vCPUs (Intel Xeon).", "melt, quench and vibrations of the glass with PET-MAD, 6 runs (150 atoms): 3,141 to 7,347 s each on 4 vCPUs (AMD EPYC).", "r²SCAN relaxation of the glass in the DFT code, 6 runs (150 atoms): 185 to 853 s each on 16 vCPUs (AMD EPYC, Intel Xeon).", "levels of the glass in the DFT code, once with HSE06 and twice with dielectric-dependent PBE0, 6 runs (150 atoms): 237 to 1,122 s each on 16 vCPUs (AMD EPYC, Intel Xeon).", "melt and quench of the insulator on the channel with PET-MAD, 10 runs (320 atoms): 1,036 to 2,466 s each on 16 vCPUs (AMD EPYC).", "r²SCAN relaxation of the stack in the DFT code, 10 runs (416 atoms): 170 to 564 s each on 16 vCPUs (AMD EPYC, Intel Xeon)."]}